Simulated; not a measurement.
{"series": "Ions by the loss of H from ZrH₃₋ₙClₙ, in the gas", "what_changes": "the number of H ligands that Cl replaces, n", "about": "These values are gathered from the members' own records, and the series may have further members that aren't given here. A pair of members is compared in the methods that have both. The methods disagree on it if two put it in opposite orders, each by more than any stated margin, and it's otherwise too close to tell if one is within that margin. Signs are counted likewise. A percentage is null where the mean size is within the margin. Agreement between methods doesn't show that they're right.", "quantities": [{"quantity": "the threshold at 0 K of dissociative attachment, with the electron on what is lost, in eV", "methods_and_checks": ["A threshold is the least energy that an electron has to bring for the parts at rest, with no barrier or resonance calculated, and a negative one means that the step gives out energy. Single points in PySCF, in a triple-zeta basis with diffuse functions (quadruple zeta for CCSD(T)), on ωB97X-D3(BJ) structures, with a shared spin–orbit shift and, unless the value is vertical, zero-point energy. A member may never have been made. Each ion has the lowest form that any start reached. Other isomers weren't searched for, and may lie lower. Thresholds of attachment aren't checked against measurements."], "members": [{"member": "e⁻ + ZrH3 → ZrH2 + H⁻", "ωB97M-V": 2.36, "PBE0-D3(BJ)": 2.36, "r²SCAN-D4": 2.29, "B2GP-PLYP-D3(BJ)": 2.54, "CCSD(T)": 2.43}, {"member": "e⁻ + ZrH2Cl → ZrHCl + H⁻", "note": "ZrH2Cl keeps 1 imaginary mode, of up to 67i cm⁻¹, which pushing the atoms that way didn't remove.", "ωB97M-V": 2.38, "PBE0-D3(BJ)": 2.38, "r²SCAN-D4": 2.32, "B2GP-PLYP-D3(BJ)": 2.56, "CCSD(T)": 2.45}, {"member": "e⁻ + ZrHCl2 → ZrCl2 + H⁻", "ωB97M-V": 2.36, "PBE0-D3(BJ)": 2.37, "r²SCAN-D4": 2.32, "B2GP-PLYP-D3(BJ)": 2.51, "CCSD(T)": 2.39}], "agreement": {"margin": 0.05, "all methods": {"on_each_member's_sign": {"agree": 3, "disagree": 0}, "on_each_pair's_order": {"agree": 0, "disagree": 0, "too_close_to_tell": 3}}, "PBE0-D3(BJ) against ωB97M-V": {"on_each_member's_sign": {"agree": 3, "disagree": 0}, "on_each_pair's_order": {"agree": 0, "disagree": 0, "too_close_to_tell": 3}, "mean_difference": 0.00333, "mean_absolute_difference_as_percent_of_the_mean_size": 0.1, "mean_absolute_difference_in_changes_between_members_as_percent_of_their_mean_size": null}, "r²SCAN-D4 against ωB97M-V": {"on_each_member's_sign": {"agree": 3, "disagree": 0}, "on_each_pair's_order": {"agree": 0, "disagree": 0, "too_close_to_tell": 3}, "mean_difference": -0.0567, "mean_absolute_difference_as_percent_of_the_mean_size": 2.4, "mean_absolute_difference_in_changes_between_members_as_percent_of_their_mean_size": null}, "B2GP-PLYP-D3(BJ) against ωB97M-V": {"on_each_member's_sign": {"agree": 3, "disagree": 0}, "on_each_pair's_order": {"agree": 0, "disagree": 0, "too_close_to_tell": 3}, "mean_difference": 0.17, "mean_absolute_difference_as_percent_of_the_mean_size": 7.2, "mean_absolute_difference_in_changes_between_members_as_percent_of_their_mean_size": null}, "CCSD(T) against ωB97M-V": {"on_each_member's_sign": {"agree": 3, "disagree": 0}, "on_each_pair's_order": {"agree": 0, "disagree": 0, "too_close_to_tell": 3}, "mean_difference": 0.0567, "mean_absolute_difference_as_percent_of_the_mean_size": 2.4, "mean_absolute_difference_in_changes_between_members_as_percent_of_their_mean_size": null}}}, {"quantity": "the threshold at 0 K of dissociative ionisation, in eV", "methods_and_checks": ["A threshold is the least energy that an electron has to bring for the parts at rest, with no barrier or resonance calculated, and a negative one means that the step gives out energy. Single points in PySCF, in a triple-zeta basis with diffuse functions (quadruple zeta for CCSD(T)), on ωB97X-D3(BJ) structures, with a shared spin–orbit shift and, unless the value is vertical, zero-point energy. A member may never have been made. Each ion has the lowest form that any start reached. Other isomers weren't searched for, and may lie lower. The check that follows covers only the members that are marked as within it. On 16 measured thresholds of dissociative ionisation (of halomethanes, three hydrides and three carbonyls), ωB97M-V is off by a mean of 0.25 eV (2.1%), which passes the limit of 3% that was set beforehand, as do its trends."], "members": [{"member": "e⁻ + ZrH3 → ZrH2⁺ + H + 2 e⁻", "ωB97M-V": 9.99, "PBE0-D3(BJ)": 9.98, "r²SCAN-D4": 10.12, "B2GP-PLYP-D3(BJ)": 10.01, "CCSD(T)": 10.12}, {"member": "e⁻ + ZrH2Cl → ZrHCl⁺ + H + 2 e⁻", "note": "ZrH2Cl keeps 1 imaginary mode, of up to 67i cm⁻¹, which pushing the atoms that way didn't remove.", "ωB97M-V": 10.15, "PBE0-D3(BJ)": 10.05, "r²SCAN-D4": 10.1, "B2GP-PLYP-D3(BJ)": 10.09, "CCSD(T)": 10.19}, {"member": "e⁻ + ZrHCl2 → ZrCl2⁺ + H + 2 e⁻", "ωB97M-V": 10.32, "PBE0-D3(BJ)": 10.18, "r²SCAN-D4": 10.2, "B2GP-PLYP-D3(BJ)": 10.25, "CCSD(T)": 10.37}], "agreement": {"margin": 0.05, "all methods": {"on_each_member's_sign": {"agree": 3, "disagree": 0}, "on_each_pair's_order": {"agree": 2, "disagree": 0, "too_close_to_tell": 1}}, "PBE0-D3(BJ) against ωB97M-V": {"on_each_member's_sign": {"agree": 3, "disagree": 0}, "on_each_pair's_order": {"agree": 3, "disagree": 0}, "mean_difference": -0.0833, "mean_absolute_difference_as_percent_of_the_mean_size": 0.8, "mean_absolute_difference_in_changes_between_members_as_percent_of_their_mean_size": 39.4}, "r²SCAN-D4 against ωB97M-V": {"on_each_member's_sign": {"agree": 3, "disagree": 0}, "on_each_pair's_order": {"agree": 2, "disagree": 0, "too_close_to_tell": 1}, "mean_difference": -0.0133, "mean_absolute_difference_as_percent_of_the_mean_size": 1.0, "mean_absolute_difference_in_changes_between_members_as_percent_of_their_mean_size": 75.8}, "B2GP-PLYP-D3(BJ) against ωB97M-V": {"on_each_member's_sign": {"agree": 3, "disagree": 0}, "on_each_pair's_order": {"agree": 3, "disagree": 0}, "mean_difference": -0.0367, "mean_absolute_difference_as_percent_of_the_mean_size": 0.5, "mean_absolute_difference_in_changes_between_members_as_percent_of_their_mean_size": 27.3}, "CCSD(T) against ωB97M-V": {"on_each_member's_sign": {"agree": 3, "disagree": 0}, "on_each_pair's_order": {"agree": 3, "disagree": 0}, "mean_difference": 0.0733, "mean_absolute_difference_as_percent_of_the_mean_size": 0.7, "mean_absolute_difference_in_changes_between_members_as_percent_of_their_mean_size": 27.3}}}, {"quantity": "the threshold at 0 K of dissociative attachment, with the electron on what remains, in eV", "methods_and_checks": ["A threshold is the least energy that an electron has to bring for the parts at rest, with no barrier or resonance calculated, and a negative one means that the step gives out energy. Single points in PySCF, in a triple-zeta basis with diffuse functions (quadruple zeta for CCSD(T)), on ωB97X-D3(BJ) structures, with a shared spin–orbit shift and, unless the value is vertical, zero-point energy. A member may never have been made. Each ion has the lowest form that any start reached. Other isomers weren't searched for, and may lie lower. Thresholds of attachment aren't checked against measurements."], "members": [{"member": "e⁻ + ZrH3 → ZrH2⁻ + H", "note": "In the reference determinant of B2GP-PLYP-D3(BJ), ZrH2⁻ is a mixture of spins (⟨S²⟩ is 1.32, against 0.75 for a pure doublet), which makes B2GP-PLYP-D3(BJ) less sure.", "ωB97M-V": 2.42, "PBE0-D3(BJ)": 2.33, "r²SCAN-D4": 2.34, "B2GP-PLYP-D3(BJ)": 2.47, "CCSD(T)": 2.29}, {"member": "e⁻ + ZrH2Cl → ZrHCl⁻ + H", "note": "ZrH2Cl keeps 1 imaginary mode, of up to 67i cm⁻¹, which pushing the atoms that way didn't remove.", "ωB97M-V": 2.02, "PBE0-D3(BJ)": 2.05, "r²SCAN-D4": 2.05, "B2GP-PLYP-D3(BJ)": 2.02, "CCSD(T)": 1.95}, {"member": "e⁻ + ZrHCl2 → ZrCl2⁻ + H", "ωB97M-V": 1.56, "PBE0-D3(BJ)": 1.69, "r²SCAN-D4": 1.67, "B2GP-PLYP-D3(BJ)": 1.55, "CCSD(T)": 1.53}], "agreement": {"margin": 0.05, "all methods": {"on_each_member's_sign": {"agree": 3, "disagree": 0}, "on_each_pair's_order": {"agree": 3, "disagree": 0}}, "PBE0-D3(BJ) against ωB97M-V": {"on_each_member's_sign": {"agree": 3, "disagree": 0}, "on_each_pair's_order": {"agree": 3, "disagree": 0}, "mean_difference": 0.0233, "mean_absolute_difference_as_percent_of_the_mean_size": 4.2, "mean_absolute_difference_in_changes_between_members_as_percent_of_their_mean_size": 25.6}, "r²SCAN-D4 against ωB97M-V": {"on_each_member's_sign": {"agree": 3, "disagree": 0}, "on_each_pair's_order": {"agree": 3, "disagree": 0}, "mean_difference": 0.02, "mean_absolute_difference_as_percent_of_the_mean_size": 3.7, "mean_absolute_difference_in_changes_between_members_as_percent_of_their_mean_size": 22.1}, "B2GP-PLYP-D3(BJ) against ωB97M-V": {"on_each_member's_sign": {"agree": 3, "disagree": 0}, "on_each_pair's_order": {"agree": 3, "disagree": 0}, "mean_difference": 0.0133, "mean_absolute_difference_as_percent_of_the_mean_size": 1.0, "mean_absolute_difference_in_changes_between_members_as_percent_of_their_mean_size": 7.0}, "CCSD(T) against ωB97M-V": {"on_each_member's_sign": {"agree": 3, "disagree": 0}, "on_each_pair's_order": {"agree": 3, "disagree": 0}, "mean_difference": -0.0767, "mean_absolute_difference_as_percent_of_the_mean_size": 3.8, "mean_absolute_difference_in_changes_between_members_as_percent_of_their_mean_size": 11.6}}}]}